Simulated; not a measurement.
{"formula": "HfZrN2", "space_group": "P6_3/mmc", "property": "optical response and colour of a metal", "method": {"name": "r²SCAN", "program": "dft", "known_error": "In our tests on 21 metals, its reflectance near 633 nm missed the measured one by 4 percentage points in the median, but by 19 to 28 in copper, TiN and AuAl₂, and in an earlier test by 38 in VN."}, "notes": ["The spectrum is that of independent particles, without local fields or spin–orbit coupling. The free electrons' damping isn't calculated, but taken as 0.1 eV. The transitions between bands are smeared by 0.1 eV, and their lifetimes, which would smooth peaks and dips, are left out.", "A reflectance is a flat surface's at normal incidence, and the colour is that of its mirror reflection in daylight. They and ε are means over polarisations. The film is free-standing and has that mean ε, and the sunlight is AM1.5G. The sphere is far smaller than the wavelength, and a value for a range is a mean over photon energy.", "The lowest plasmon is taken as the first energy at which ε₁ rises through zero with an ε₂ under 2, or under 5 if that zero is sharp. The strongest peak of energy loss can lie far higher."], "caution": "The crystal's structure or ground state is in some doubt; see the notes after the results.", "structure": {"cell": {"a": 3.193, "c": 10.766}, "sites": [["Hf", "2a", 0, 0, 0], ["Zr", "2c", "1/3", "2/3", 0.25], ["N", "4f", "1/3", "2/3", 0.6151]], "relaxed_in": "r²SCAN", "starting_structure": "a calculated one from the Alexandria database"}, "values": {"unscreened_plasma_energy_of_free_electrons_eV": 1.69, "least_unscreened_plasma_energy_over_polarisations_eV": 1.31, "polarisation_of_plasmon_and_onset": "along c", "lowest_plasmon_eV": 3.18, "interband_onset_eV": 0.4, "width_of_clear_window_above_plasmon_eV": 0.0, "reflectance_percent": {"450 nm": 58, "550 nm": 66, "633 nm": 67, "650 nm": 66}, "permittivity_at_633_nm": {"ε1": -0.86, "ε2": 35}, "interband_ε2": {"0.5 eV": 8.4, "0.75 eV": 24, "1 eV": 26, "1.25 eV": 28, "1.5 eV": 27, "2 eV": 33, "3 eV": 7.8, "5 eV": 7.8}, "plasmonic_quality_−ε1/ε2_at_633_nm": 0.02, "colour_CIELAB": {"L*": 85, "a*": 0, "b*": 7, "C*": 7}, "sunlight_absorbed_by_an_opaque_piece_percent": 43, "daylight_through_a_10_nm_film_percent": 20, "width_of_hyperbolic_range_eV": 0.0, "absorption_of_a_small_sphere_in_water_um2_per_um3": {"400 to 700 nm": 23, "700 to 1350 nm": 2.4}, "mean_interband_ε2_from_800_to_2500_nm": 24}, "ground_state": {"method": "r²SCAN", "program": "dft", "energy_above_hull_meV_per_atom": 0, "magnetic_order": "none"}, "notes_on_the_results": {"notes": ["The free electrons' plasma energy is 1.69 eV (1.3 across c and 2.3 along c). The plasmon is given for light polarised along c, where the crystal conducts best. That polarisation's ε₁ first rises through zero at 0.31 eV, but with an ε₂ of 16 that is too damped to count as a plasmon. The lowest zero that is sharp, or has little loss, is the plasmon at 3.18 eV. By axis, the lowest plasmons are: none under 8 eV (a zero at 0.21 eV is too damped) across c and 3.18 eV (a zero at 0.31 eV is too damped) along c.", "Up to 8 eV, the mean ε₂ of the transitions between bands has a local peak of 36 at 1.8 eV. For light polarised along c, the ε₂ of the transitions between bands first reaches 1 at 0.40 eV. It is over 1 at the plasmon, so no clear window, in which it would stay under 1, opens there.", "At 633 nm, by axis, ε is 8.6 + 43i across c and −20 + 19i along c. Depending on the polarisation, it reflects 63% across c and 76% along c, a contrast of 13 points.", "Between 0.5 and 5 eV, a small sphere of it in water absorbs with its most prominent peak at 2.93 eV, where its cross-section for each volume is 52 μm² per μm³ and ε is −2.5 + 2.6i for the polarisation that absorbs most. The sphere's plasmon needs ε₁ near −3.5 and a small ε₂.", "From 1.47 eV to 2.03 eV, ε₁ is negative for one polarisation and positive for another, and that is the widest of several such stretches. But to count as hyperbolic it has to be larger in size than ε₂ in both, and no such range is 0.05 eV wide. Within that stretch it comes nearest at 1.81 eV, where ε is 23 + 37i across c and −20 + 34i along c.", "The remaining notes are on the crystal's structure and ground state.", "The ground state's bands, in r²SCAN, touch or overlap only slightly, and that functional can close a real gap."]}, "run_times": {"this_property": ["r²SCAN single point with independent-particle optics (8 atoms, 784 k-points, 52 empty bands): 23 min on 4 vCPUs (AMD EPYC)."]}}